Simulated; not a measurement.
{"formula": "CaPdGa2Al", "space_group": "Imm2", "property": "Bader charges", "method": {"name": "r²SCAN, with Bader's analysis of the density", "program": "our DFT code", "known_error": "In our tests on over 100 crystals, our DFT code's and VASP's mean charges of an element differed by 0.01 e in the median, and by about 0.3 e at most, in perchlorates, where our DFT code's match a calculation with all the electrons."}, "notes": ["Sites are numbered by element in the order of the structure's list, and are given only where an element's atoms differ by 0.05 e or more.", "A Bader charge is not an oxidation state: in a salt it's usually smaller, and in an alloy it also counts how the atoms share the space.", "Our own script averages the atoms' charges, and gives any maximum of the density on a bond between two like atoms of a non-metal or metalloid to those atoms.", "Electrons between the atoms, as in an electride, count as an atom's unless the density has a maximum there."], "values": {"mean_charges_e": {"Ca": 1.41, "Pd": -1.73, "Ga": -0.52, "Al": 1.35}, "charges_of_unlike_sites_e": {"Ga1": -0.96, "Ga2": -0.07}, "mean_basin_volumes_Å3": {"Ca": 14.2, "Pd": 27.5, "Ga": 21.5, "Al": 11.2}}, "structure": {"cell": {"a": 4.128, "b": 4.197, "c": 11.055}, "sites": [["Ca", "2a", 0, 0, 0], ["Pd", "2a", 0, 0, 0.3779], ["Ga", "2a", 0, 0, 0.604], ["Ga", "2b", 0, 0.5, 0.2503], ["Al", "2b", 0, 0.5, 0.7511]], "relaxed_in": "r²SCAN", "starting_structure": "a calculated one from the Alexandria database"}, "ground_state": {"method": "r²SCAN", "program": "our DFT code", "energy_above_hull_meV_per_atom": 91, "magnetic_order": "none"}, "run_times": {"this_property": ["Our DFT code, r²SCAN single point with Bader charges (5 atoms, 864 k-points): 31 s on 4 vCPUs (Intel Xeon)."]}}